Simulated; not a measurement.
{"material": "amorphous B₆₀La₂₂Zr₁₈ oxide", "family": "silicate glasses and oxynitrides", "design": {"base": "B", "second": "La", "second_percent": 22, "third": "Zr", "third_percent": 18, "fourth": null, "fourth_percent": 0, "nitrogen": 0}, "nominal_atomic_percent": {"B": 23.17, "La": 8.49, "O": 61.39, "Zr": 6.95}, "method": "One cell of this glass, which learned potentials quenched from the melt and DFT then relaxed. One cell's values scatter about the glass's. Springs kept the hot anions from pairing. So fast a quench leaves more disorder than a real glass has, and the composition may really crystallise or unmix. VASP then calculated the cells in r²SCAN+rVV10 at one k-point, without spin. A cell counts as relaxed if no force is over 0.15 eV/Å. A learned potential proposes how the ions follow a strain or a field, and directions in which it slides are pinned. That can leave one cell's modulus a fifth too high. The moduli are Voigt's averages, an upper bound. Neighbours are counted within 1.32 times the cation's usual distance to its three nearest anions, and their means are over the cations. The mean bond length averages each kind of bond's median. The formation energy is from the elements' crystals and molecules, whose runs had their own cutoff and k-meshes, with no correction. The electrons' responses are plain r²SCAN's. The spectrum is of independent electrons on a finer mesh, with the empty bands raised by HSE06's shift. Tauc's line is fitted where α is 30,000 to 200,000 per cm, and no gap is given where it ends well below the cells' lowest transitions. The index is at 633 nm, from ε∞ in a finite field, with that spectrum's dispersion.", "check_against_measurements": {"summary": "Against measurements on dense films and bulk glasses of oxides and oxynitrides, this method's mean error, and its root-mean-square error in a change, were: density 1% low and 5% (45 cases); Young's modulus 18% low and 21% (29 cases); index 1% high and 3% (34 cases); dielectric constant κ 3% low and 37% (76 cases); Tauc gap 13% low and 23% (31 cases, and 1 with no value). Over amorphous materials of all sorts, they were 1% high and 2% for 50 bond lengths, and 1% high and 13% for 53 coordination numbers. No formation energy or thermal conductivity was compared.", "properties": {"density": {"bar": "met", "least_change_taken_as_resolved": "12%"}, "Young's modulus": {"bar": "missed, with an error in a change of 21% (23% among films), against a bar of 11% and 64% for predicting no change", "least_change_taken_as_resolved": "26%"}, "refractive index": {"bar": "missed, with an error in a change of 4.1% among films, against a bar of 3.5% and 19% for predicting no change", "least_change_taken_as_resolved": "7%"}, "dielectric constant κ": {"bar": "missed, with an error in a change of 37% (45% among films), against a bar of 15% and 90% for predicting no change", "least_change_taken_as_resolved": "57%"}, "Tauc gap": {"bar": "missed, with an error in a change of 23%, against a bar of 9% and 39% for predicting no change", "least_change_taken_as_resolved": "26%"}, "mean bond length": {"bar": "missed, with an error in a change of 2.7% among films, against a bar of 2% and 22% for predicting no change", "least_change_taken_as_resolved": "4%"}, "mean coordination number": {"bar": "missed, with an error in a change of 13% (15% among films), against a bar of 10% and 69% for predicting no change", "least_change_taken_as_resolved": "17%"}}}, "atoms_in_the_cell": {"B": 23, "La": 9, "O": 62, "Zr": 7}, "density_g_per_cm3": 4.078, "youngs_modulus_gpa": 69.129, "mean_coordination": 4.692, "mean_bond_length_angstrom": 1.99, "formation_energy_ev_per_atom": -3.092, "static_dielectric_constant": 12.139, "refractive_index": 1.805, "tauc_gap_ev": 6.002, "bulk_modulus_gpa": 59.783, "shear_modulus_gpa": 26.44, "electronic_dielectric_constant": 3.189, "hse06_gap_between_levels_at_gamma_ev": 5.701, "failures": [], "structure_from_the_learned_potential": {"cubic_cell_side_angstrom": 10.884, "positions_angstrom": {"B": [[10.732, 5.569, 5.055], [8.258, 6.495, 1.227], [9.829, 7.757, 5.341], [6.318, 2.098, 7.135], [7.712, 0.508, 0.091], [6.29, 3.984, 1.967], [1.5, 7.547, 1.878], [6.057, 8.433, 6.522], [7.098, 2.405, 9.567], [8.555, 6.098, 3.903], [5.762, 10.258, 3.703], [2.353, 2.698, 10.567], [0.565, 0.78, 7.969], [2.146, 0.266, 9.984], [1.972, 2.456, 2.739], [6.069, 7.414, 0.321], [8.368, 3.348, 0.64], [2.201, 4.822, 9.158], [3.015, 4.786, 6.839], [7.594, 10.011, 7.46], [0.19, 1.171, 3.952], [0.004, 9.461, 6.803], [7.723, 9.989, 2.14]], "La": [[10.788, 10.745, 1.232], [10.798, 4.549, 2.422], [4.521, 2.326, 4.844], [4.843, 1.227, 1.243], [10.126, 4.183, 9.15], [5.925, 7.287, 3.478], [7.409, 5.099, 6.498], [3.802, 10.421, 7.48], [3.721, 5.128, 1.2]], "O": [[6.739, 1.241, 10.226], [6.777, 2.705, 8.31], [8.849, 6.204, 2.431], [3.146, 8.255, 9.318], [8.763, 5.995, 0.092], [10.115, 1.586, 4.796], [4.857, 7.691, 0.892], [1.699, 1.462, 10.74], [1.653, 8.896, 2.109], [10.714, 1.886, 8.173], [2.135, 3.724, 2.29], [3.571, 10.847, 10.125], [5.636, 0.696, 3.532], [10.812, 6.805, 5.647], [2.493, 4.126, 7.908], [9.251, 3.655, 7.076], [5.005, 8.411, 7.42], [5.617, 5.281, 7.782], [6.71, 9.672, 6.445], [9.574, 5.13, 4.45], [1.776, 0.456, 8.534], [9.707, 3.38, 0.72], [7.243, 7.512, 1.135], [0.824, 8.708, 7.55], [1.203, 6.598, 2.793], [3.117, 0.381, 5.451], [10.878, 10.853, 6.969], [7.003, 2.493, 6.004], [6.065, 5.229, 1.496], [0.73, 10.841, 3.76], [4.844, 9.429, 4.275], [7.855, 3.355, 10.206], [2.942, 1.571, 2.991], [8.802, 7.415, 4.532], [9.015, 9.762, 2.152], [6.362, 7.349, 5.82], [8.112, 0.382, 7.455], [5.256, 3.3, 2.546], [10.213, 8.185, 10.063], [2.426, 8.383, 4.834], [3.414, 4.249, 5.663], [1.423, 9.956, 10.488], [7.871, 9.112, 8.437], [9.004, 0.632, 10.827], [9.965, 9.003, 5.89], [3.807, 10.167, 1.945], [1.055, 5.782, 8.993], [7.503, 3.293, 1.703], [7.294, 5.538, 4.137], [3.067, 6.215, 6.863], [3.635, 2.882, 0.051], [0.586, 2.147, 2.965], [1.609, 3.783, 10.111], [3.881, 6.186, 3.447], [8.867, 6.146, 8.172], [7.045, 10.644, 1.075], [1.904, 7.205, 0.58], [6.22, 7.165, 9.881], [0.97, 4.889, 4.817], [5.152, 1.426, 7.081], [3.36, 5.486, 9.708], [6.882, 9.585, 3.17]], "Zr": [[1.111, 7.773, 9.307], [4.524, 6.662, 8.468], [2.772, 10.081, 3.857], [2.477, 6.411, 4.766], [3.189, 9.026, 0.427], [9.23, 1.763, 6.577], [8.439, 7.485, 9.457]]}}, "structure_relaxed_by_dft": {"cubic_cell_side_angstrom": 10.841, "positions_angstrom": {"B": [[10.674, 5.514, 5.07], [8.244, 6.464, 1.209], [9.783, 7.728, 5.313], [6.292, 2.103, 7.104], [7.677, 0.483, 0.079], [6.278, 3.973, 1.969], [1.485, 7.51, 1.884], [6.035, 8.408, 6.477], [7.066, 2.398, 9.531], [8.517, 6.058, 3.873], [5.749, 10.212, 3.723], [2.346, 2.683, 10.541], [0.557, 0.796, 7.951], [2.141, 0.26, 9.96], [1.963, 2.425, 2.703], [6.063, 7.381, 0.322], [8.34, 3.333, 0.647], [2.192, 4.802, 9.132], [3.009, 4.783, 6.819], [7.557, 10.008, 7.419], [0.175, 1.153, 3.92], [10.839, 9.446, 6.759], [7.697, 9.914, 2.129]], "La": [[10.742, 10.681, 1.213], [10.738, 4.498, 2.432], [4.501, 2.326, 4.835], [4.842, 1.217, 1.25], [10.085, 4.191, 9.107], [5.901, 7.265, 3.452], [7.388, 5.077, 6.45], [3.788, 10.381, 7.452], [3.71, 5.104, 1.193]], "O": [[6.702, 1.23, 10.185], [6.778, 2.703, 8.268], [8.831, 6.155, 2.41], [3.15, 8.225, 9.28], [8.736, 5.965, 0.066], [10.047, 1.603, 4.737], [4.844, 7.64, 0.89], [1.694, 1.444, 10.733], [1.66, 8.858, 2.115], [10.649, 1.891, 8.174], [2.124, 3.702, 2.276], [3.567, 10.799, 10.107], [5.629, 0.696, 3.542], [10.763, 6.769, 5.635], [2.483, 4.104, 7.877], [9.247, 3.673, 7.015], [4.983, 8.376, 7.376], [5.569, 5.239, 7.718], [6.683, 9.65, 6.404], [9.517, 5.089, 4.445], [1.769, 0.465, 8.513], [9.681, 3.381, 0.709], [7.231, 7.489, 1.14], [0.818, 8.695, 7.513], [1.165, 6.562, 2.798], [3.094, 0.391, 5.444], [10.833, 10.841, 6.928], [6.947, 2.521, 5.959], [6.067, 5.214, 1.466], [0.722, 10.78, 3.764], [4.833, 9.385, 4.306], [7.81, 3.346, 10.184], [2.933, 1.54, 2.968], [8.76, 7.374, 4.501], [8.99, 9.678, 2.131], [6.356, 7.317, 5.788], [8.049, 0.433, 7.421], [5.229, 3.306, 2.549], [10.185, 8.171, 10.054], [2.396, 8.352, 4.848], [3.412, 4.278, 5.623], [1.421, 9.897, 10.442], [7.844, 9.114, 8.4], [8.968, 0.623, 10.768], [9.911, 8.98, 5.853], [3.839, 10.101, 1.958], [1.045, 5.766, 8.967], [7.484, 3.264, 1.72], [7.245, 5.501, 4.096], [3.045, 6.213, 6.861], [3.635, 2.865, 0.049], [0.576, 2.104, 2.902], [1.596, 3.766, 10.084], [3.843, 6.207, 3.412], [8.84, 6.163, 8.106], [7.012, 10.567, 1.06], [1.896, 7.166, 0.586], [6.222, 7.153, 9.835], [0.952, 4.823, 4.84], [5.127, 1.426, 7.07], [3.353, 5.467, 9.677], [6.864, 9.538, 3.174]], "Zr": [[1.119, 7.766, 9.266], [4.526, 6.64, 8.446], [2.757, 10.033, 3.859], [2.444, 6.375, 4.754], [3.198, 8.981, 0.443], [9.199, 1.781, 6.53], [8.418, 7.487, 9.409]]}}, "run_times": ["melt and quench on the learned potential PET-MAD-S 1.6 (with VASP's single points, to correct its pressure), 6 runs (101 atoms): 7,396 to 8,033 s each on 4 vCPUs (AMD EPYC).", "r²SCAN+rVV10 relaxation in VASP, 6 runs (101 atoms): 438 to 776 s each on 16 vCPUs (AMD EPYC).", "r²SCAN response to a field in VASP, 4 runs (101 atoms): 2,348 to 2,740 s each on 16 vCPUs (AMD EPYC, Intel Xeon).", "r²SCAN+rVV10 force constants in VASP, 4 runs (101 atoms): 512 to 1,416 s each on 16 vCPUs (AMD EPYC, Intel Xeon).", "r²SCAN+rVV10 elastic constants in VASP, 6 runs (101 atoms): 1,147 to 2,129 s each on 16 vCPUs (AMD EPYC).", "HSE06 levels in VASP, 4 runs (101 atoms): 261 to 343 s each on 16 vCPUs (AMD EPYC).", "r²SCAN optical spectrum in VASP, 4 runs (101 atoms): 812 to 1,924 s each on 16 vCPUs (AMD EPYC, Intel Xeon)."]}